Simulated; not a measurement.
{"formula": "Ca3Mo2Si3O12", "space_group": "Ia-3d", "property": "phonon spectrum", "method": {"name": "harmonic phonons by finite displacements in r²SCAN+U", "program": "The DFT code for the forces and phonopy 4.13 for the interpolation, with our own scripts for the force constants and sums", "known_error": "In our tests of r²SCAN on magnetic insulators, mostly with a U, the highest optical frequency at Γ, without any longitudinal shift, was typically 1% from the measured one and at worst 35% (17 crystals), and the entropy, which lacks the spins' part, up to 22% too low (4)."}, "notes": ["The force constants are from frozen waves at 2 distinct wavevectors, on a superlattice that is at least 12 Å across.", "The LO–TO splitting is from Born charges and ε∞ found by perturbation theory with PBEsol+U, on the crystal as relaxed in PBEsol+U, with a U of 4.38 eV on Mo, so the longitudinal modes and the highest frequency are less sure than the rest.", "The sums over the modes are given whether or not the crystal survives to each temperature, and leave out anharmonicity, thermal expansion and the spins' part.", "An instability between the calculated wavevectors could be missed, as could a weak one to a uniform strain.", "The Debye temperature is that of a Debye spectrum with the same mean frequency, and can lie far from the usual one, which rests on the sound waves.", "The dispersion's lines are in the reciprocal axes of the conventional cell, and run from Γ up to the wave that doubles the primitive cell. A point with * is interpolated, which is least sure for the lowest branches, and can make a real mode imaginary. At ζ = 0 the longitudinal modes have their shift for that direction. Only the lowest and the highest modes are listed, and … stands for the rest.", "The remaining notes are on the crystal's structure and ground state.", "The gap in r²SCAN+U may be too narrow, but a U on Mo or W can also open a gap in a crystal that is really a metal.", "r²SCAN+U can choose the wrong magnetic order, or give one to a crystal that really has none."], "values": {"has_imaginary_modes": false, "highest_frequency_cm-1": 1000, "optical_frequencies_at_gamma_cm-1": [118, 118, 118, 120, 128, 128, 128, 129, 129, 129, 145, 149, 149, 149, 156, 156, 156, 160, 160, 160, 162, 162, 164, 164, 171, 171, 171, 176, 176, 176, 180, 180, 180, 188, 188, 188, 193, 202, 202, 203, 203, 203, 205, 205, 205, 215, 215, 215, 215, 215, 215, 226, 226, 226, 234, 234, 234, 242, 242, 242, 250, 250, 250, 253, 255, 255, 255, 265, 265, 271, 271, 271, 273, 273, 273, 290, 290, 290, 292, 292, 292, 292, 292, 294, 294, 294, 299, 301, 308, 308, 308, 309, 309, 309, 318, 318, 319, 319, 319, 324, 324, 329, 329, 329, 338, 338, 338, 339, 339, 339, 343, 343, 343, 347, 350, 350, 350, 353, 353, 353, 362, 362, 362, 367, 368, 368, 374, 374, 394, 394, 394, 406, 406, 408, 409, 414, 414, 414, 430, 430, 430, 433, 435, 435, 435, 461, 461, 461, 461, 461, 464, 464, 486, 493, 493, 493, 496, 496, 496, 513, 513, 513, 521, 521, 521, 543, 543, 543, 550, 550, 550, 550, 555, 555, 555, 565, 565, 565, 585, 585, 586, 586, 588, 588, 588, 600, 600, 600, 628, 826, 826, 826, 832, 832, 832, 832, 832, 832, 839, 847, 847, 847, 849, 849, 852, 852, 852, 859, 859, 859, 860, 860, 860, 861, 861, 861, 862, 862, 872, 882, 882, 884, 884, 884, 887, 887, 887, 914, 914, 925, 925, 925, 926, 975, 1000, 1000, 1000], "frequencies_at_zone_boundary_cm-1": {"H": [93, 93, 93, 93, 93, 93, 96, 96, 109, 109, 109, 109, 153, 153, 153, 153, 153, 153, 157, 157, 157, 157, 172, 172, 172, 172, 172, 172, 177, 177, 177, 177, 177, 177, 178, 178, 182, 182, 182, 182, 193, 193, 193, 193, 193, 193, 204, 204, 204, 204, 204, 204, 220, 220, 248, 248, 251, 251, 251, 251, 253, 253, 253, 253, 253, 253, 266, 266, 266, 266, 266, 266, 268, 268, 268, 268, 268, 268, 277, 277, 280, 280, 280, 280, 289, 289, 289, 289, 289, 289, 306, 306, 306, 306, 314, 314, 314, 314, 314, 314, 319, 319, 319, 319, 319, 319, 342, 342, 342, 342, 342, 342, 343, 343, 352, 352, 352, 352, 352, 352, 370, 370, 371, 371, 371, 371, 371, 371, 375, 375, 375, 375, 405, 405, 405, 405, 405, 405, 416, 416, 416, 416, 416, 416, 439, 439, 439, 439, 439, 439, 471, 471, 471, 471, 471, 471, 489, 489, 489, 489, 505, 505, 520, 520, 520, 520, 520, 520, 544, 544, 544, 544, 544, 544, 559, 559, 559, 559, 561, 561, 578, 578, 578, 578, 578, 578, 608, 608, 608, 608, 608, 608, 828, 828, 828, 828, 835, 835, 835, 835, 835, 835, 841, 841, 847, 847, 847, 847, 847, 847, 856, 856, 856, 856, 861, 861, 861, 861, 861, 861, 873, 873, 873, 873, 873, 873, 908, 908, 908, 908, 908, 908, 951, 951, 979, 979, 979, 979, 979, 979]}, "dispersion_cm-1": {"(ζ, 0, 0)": {"ζ = 0": [0, 0, 0, 118, 118, 119, 120, 128, 128, 128, 129, 129, 129, 145, 149, 149, 149, 156, 156, 156, 160, 160, 160, 162, 162, 164, 164, 171, 171, 171, 176, 176, 176, "…", 925, 925, 925, 926, 974, 975, 1000, 1000, 1000], "ζ = 1/2*": [49, 49, 102, 107, 110, 111, 111, 118, 121, 121, 122, 134, 134, 137, 139, 139, 153, 155, 155, 158, 158, "…", 935, 935, 955, 976, 976, 992, 992, 993], "ζ = 1": [93, 93, 93, 93, 93, 93, 96, 96, 109, 109, 109, 109, 153, 153, 153, 153, 153, 153, 157, 157, 157, 157, 172, 172, 172, 172, 172, 172, 177, 177, 177, 177, 177, 177, 178, 178, 182, 182, 182, 182, 193, 193, 193, 193, 193, 193, 204, 204, 204, 204, 204, 204, 220, 220, 248, 248, 251, 251, 251, 251, 253, 253, 253, 253, 253, 253, "…", 861, 861, 861, 861, 861, 861, 873, 873, 873, 873, 873, 873, 908, 908, 908, 908, 908, 908, 951, 951, 979, 979, 979, 979, 979, 979]}, "(ζ, ζ, 0)": {"ζ = 0": [0, 0, 0, 118, 118, 119, 120, 128, 128, 128, 129, 129, 129, 145, 149, 149, 149, 156, 156, 156, 160, 160, 160, 162, 162, 164, 164, 171, 171, 171, 176, 176, 176, "…", 925, 925, 925, 926, 974, 975, 1000, 1000, 1000], "ζ = 1/4*": [34, 47, 70, 105, 117, 117, 120, 122, 126, 129, 129, 130, 132, 142, 144, "…", 972, 976, 994, 998, 998], "ζ = 1/2*": [69, 69, 91, 91, 118, 118, 125, 125, 128, 128, 133, 133, 135, 135, 140, 140, 145, 145, 152, 152, 156, 156, 162, 162, 163, 163, 169, 169, 173, 173, "…", 911, 911, 938, 938, 963, 963, 981, 981, 997, 997]}, "(ζ, ζ, ζ)": {"ζ = 0": [0, 0, 0, 118, 118, 119, 120, 128, 128, 128, 129, 129, 129, 145, 149, 149, 149, 156, 156, 156, 160, 160, 160, 162, 162, 164, 164, 171, 171, 171, 176, 176, 176, "…", 925, 925, 925, 926, 974, 975, 1000, 1000, 1000], "ζ = 1/2*": [97, 97, 97, 97, 103, 103, 103, 103, 142, 142, 142, 142, 146, 146, 146, 146, 148, 148, 148, 148, 152, 152, 152, 152, 171, 171, 171, 171, 173, 173, 173, 173, 185, 185, 185, 185, 191, 191, 191, 191, 196, 196, 196, 196, 205, 205, 205, 205, 208, 208, 208, 208, 219, 219, 219, 219, 233, 233, 233, 233, "…", 868, 868, 868, 868, 890, 890, 890, 890, 901, 901, 901, 901, 950, 950, 950, 950, 990, 990, 990, 990], "ζ = 1": [93, 93, 93, 93, 93, 93, 96, 96, 109, 109, 109, 109, 153, 153, 153, 153, 153, 153, 157, 157, 157, 157, 172, 172, 172, 172, 172, 172, 177, 177, 177, 177, 177, 177, 178, 178, 182, 182, 182, 182, 193, 193, 193, 193, 193, 193, 204, 204, 204, 204, 204, 204, 220, 220, 248, 248, 251, 251, 251, 251, 253, 253, 253, 253, 253, 253, "…", 861, 861, 861, 861, 861, 861, 873, 873, 873, 873, 873, 873, 908, 908, 908, 908, 908, 908, 951, 951, 979, 979, 979, 979, 979, 979]}}, "density_of_states": {"bin_width_cm-1": 50, "percent_of_modes": [0, 1, 6, 11, 9, 10, 12, 7, 6, 5, 5, 6, 2, 0, 0, 0, 6, 9, 2, 2]}, "mean_frequency_cm-1": 438, "mean_frequency_by_element_cm-1": {"Ca": 217, "Mo": 235, "Si": 578, "O": 491}, "debye_temperature_of_the_mean_frequency_K": 840, "widest_gap_cm-1": 198, "branch_groups": [{"branches": 192, "range_cm-1": [0, 628], "kinetic_energy_percent": {"O": 58, "Ca": 19, "Mo": 12, "Si": 11}}, {"branches": 48, "range_cm-1": [826, 1000], "kinetic_energy_percent": {"O": 68, "Si": 31}}], "zero_point_energy_meV_per_atom": 81.4, "vibrational_free_energy_meV_per_atom": {"50 K": 81, "100 K": 81, "200 K": 74, "298 K": 61, "600 K": -11, "1000 K": -160}, "vibrational_entropy_J_per_K_mol_atoms": {"50 K": 0.5, "100 K": 2.9, "200 K": 9.4, "298 K": 15.5, "600 K": 29.6, "1000 K": 41.4}, "isochoric_heat_capacity_J_per_K_mol_atoms": {"50 K": 1.5, "100 K": 6.0, "200 K": 13.2, "298 K": 17.3, "600 K": 22.3, "1000 K": 23.9}, "isochoric_specific_heat_at_298_K_J_per_g_K": 0.589, "mean_on_site_force_constant_N_per_m": {"Ca": 127, "Mo": 400, "Si": 689, "O": 281}, "rms_displacement_along_one_axis_at_298_K_Å": {"Ca": 0.078, "Mo": 0.057, "Si": 0.059, "O": 0.074}, "rms_displacement_along_one_axis_at_0_K_Å": {"Ca": 0.047, "Mo": 0.031, "Si": 0.039, "O": 0.053}}, "structure": {"cell": {"a": 12.286}, "sites": [["Ca", "24c", 0.125, 0, 0.25], ["Mo", "16a", 0, 0, 0], ["Si", "24d", 0.375, 0, 0.25], ["O", "96h", 0.0409, 0.0517, 0.6598]], "relaxed_in": "r²SCAN+U (U = 2.7 eV on Mo)", "starting_structure": "a calculated one from the Alexandria database"}, "ground_state": {"method": "r²SCAN+U", "program": "dft", "energy_above_hull_meV_per_atom": 0, "magnetic_order": "antiferromagnetic"}, "notes_on_the_results": {"notes": ["The optical frequencies at Γ are without the shift of the longitudinal modes, which takes none above the highest.", "The zone's boundary is listed only where a wave doubles the cell. The softest mode there has 34% of its kinetic energy on Mo, 32% on O, 22% on Ca and 13% on Si.", "The forces are those of its calculated antiferromagnetic order at 0 K."]}, "run_times": {"this_property": ["r²SCAN+U single point, 19 runs (spin-polarised): from 30 s (80 atoms, 16 k-points) to 2.8 min (160 atoms, 2×2×2 k-mesh) on 16 vCPUs (AMD EPYC), summing to 28 min.", "PBEsol+U single point, 2 runs (80 atoms, spin-polarised): 11 s (3×3×3 k-mesh) and 36 s (4×4×4 k-mesh) on 16 vCPUs (AMD EPYC).", "PBEsol+U relaxation (80 atoms, 3×3×3 k-mesh, spin-polarised, 6 steps): 31 s on 16 vCPUs (AMD EPYC).", "PBEsol+U single point with band energies, 2 runs (80 atoms, 4×4×4 k-mesh, spin-polarised): 35 s (bands at 4 k-points) and 39 s (bands at 8 k-points) on 16 vCPUs (AMD EPYC).", "PBEsol+U DFPT permittivity and Born charges with their ground state (80 atoms, 3×3×3 k-mesh, further k-points of its own for the field's response, spin-polarised): 99 s on 16 vCPUs (AMD EPYC).", "phonopy, phonon spectrum and thermal properties from given force constants (80 atoms): 15 s on 4 vCPUs (AMD EPYC).", "phonopy, phonon density of states from given force constants (80 atoms): 5 s on 4 vCPUs (AMD EPYC).", "phonopy, phonon dispersion from given force constants (80 atoms): 4 s on 4 vCPUs (AMD EPYC).", "Together these used 8.6 vCPU-hours."]}}